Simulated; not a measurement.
{"formula": "MgAl2S4", "space_group": "R-3m", "property": "electric field gradients and quadrupole couplings", "method": {"name": "r²SCAN+rVV10", "program": "dft", "known_error": "In our tests on 74 crystals, 83 quadrupole couplings of various elements lay typically 10% from the measured ones, and within 25% four times in five, though small ones can be far off."}, "notes": ["The gradients are for atoms at rest. Vzz is the tensor's principal value of largest size. A coupling is the size of eQVzz/h, for the isotope's tabulated quadrupole moment Q (Stone, IAEA, INDC(NDS)-0833, 2021). A site's number counts its element's sites in the structure's order.", "The remaining notes are on the crystal's structure and ground state.", "The gap in r²SCAN+rVV10 is typically 20 to 30% too narrow, by our tests."], "values": {"sites": {"Mg": {"Vzz_1e21_V_per_m2": -0.14, "asymmetry": 0.0, "isotope": "25Mg", "quadrupole_coupling_size_MHz": 0.671, "highest_NQR_line_MHz": 0.201}, "Al": {"Vzz_1e21_V_per_m2": -2.6, "asymmetry": 0.0, "Vzz_axis": "along c (towards a neighbouring S)", "isotope": "27Al", "quadrupole_coupling_size_MHz": 9.21, "highest_NQR_line_MHz": 2.76}, "S1": {"Vzz_1e21_V_per_m2": -7.7, "asymmetry": 0.0, "isotope": "33S", "quadrupole_coupling_size_MHz": 12.9, "highest_NQR_line_MHz": 6.46}, "S2": {"Vzz_1e21_V_per_m2": 7.92, "asymmetry": 0.0, "isotope": "33S", "quadrupole_coupling_size_MHz": 13.3, "highest_NQR_line_MHz": 6.64}}}, "structure": {"cell": {"a": 3.685, "c": 36.643}, "sites": [["Mg", "3a", 0, 0, 0], ["Al", "6c", 0, 0, 0.2369], ["S", "6c", 0, 0, 0.1224], ["S", "6c", 0, 0, 0.2957]], "relaxed_in": "r²SCAN+rVV10", "starting_structure": "a calculated one from the Materials Project"}, "ground_state": {"method": "r²SCAN+rVV10", "program": "dft", "energy_above_hull_meV_per_atom": 38, "magnetic_order": "none"}, "notes_on_the_results": {"notes": ["By Löwdin's projections, Al's p orbital along the axis of Vzz holds 0.56 electrons, and the two across it 0.51 each on average. These counts move charge from anions to cations, so they compare only between sites with like neighbours, and to about 0.03 electron. In our tests an imbalance of under 0.2 electron followed the gradient poorly.", "The remaining notes are on the crystal's structure and ground state.", "The crystal lies 38 meV per atom above another structure of this formula, a measured one (COD 1536643) in space group Pnma."]}, "run_times": {"this_property": ["r²SCAN+rVV10 single point with electric field gradients (7 atoms, 256 k-points): 5 s on 4 vCPUs (AMD EPYC).", "r²SCAN+rVV10 single point (7 atoms, 256 k-points): 7 s on 4 vCPUs (AMD EPYC).", "Together these used 48 vCPU-seconds."]}}